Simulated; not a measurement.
{"formula": "Rb2MgSnTe4", "space_group": "I-42m", "property": "relaxed structure and formation energy", "method": {"name": "r²SCAN+rVV10", "program": "dft"}, "notes": ["A learned potential took the relaxation's first steps, and DFT finished it. No distortion of lower symmetry was looked for, except any that an order of spins or orbitals brings, so the crystal may be unstable against one.", "The values with spin–orbit coupling rest on a further run, with no atom moved. All the others leave it out.", "The hull is built from a list of measured and predicted phases of these elements, in the same method. Most of those were relaxed by a learned potential and then loosely by DFT, which in a few left the potential's cell as it was.", "The formation energy is relative to bcc Rb, hcp Mg, grey Sn and trigonal Te.", "Our list of phases has no other structure of this formula, so none was compared.", "The gap in r²SCAN+rVV10 is typically 20 to 30% too narrow, by our tests.", "With spin–orbit coupling a gap in r²SCAN+rVV10 is usually too narrow, so it needn't be nearer the real one than the gap without."], "values": {"formation_energy_eV_per_atom": -0.925, "energy_above_hull_meV_per_atom": 0, "cohesive_energy_eV_per_atom": 3.05, "band_gap_eV": 1.34, "gap_is_direct": false, "least_direct_gap_eV": 1.5, "density_g_per_cm3": 4.79, "volume_Å3_per_atom": 35.73, "magnetic_order": "none", "formation_energy_with_spin_orbit_eV_per_atom": -0.921, "band_gap_with_spin_orbit_eV": 1.13, "least_direct_gap_with_spin_orbit_eV": 1.49, "dimensions_of_bonding": 3, "is_polar": false, "nearest_neighbours_Å": {"Sn–Te": 2.77, "Mg–Te": 2.84, "Rb–Rb": 3.66}, "neighbours": {"Rb": "2 Rb at 3.66 Å and 8 Te (4 at 3.73 and 4 at 3.78 Å)", "Mg": "4 Te at 2.84 Å [MgTe₄ tetrahedron, angles 97 to 116°]", "Sn": "4 Te at 2.77 Å [SnTe₄ tetrahedron, angles 100 to 114°]", "Te": "1 Sn at 2.77 Å, 1 Mg at 2.84 Å and 4 Rb (2 at 3.73 and 2 at 3.78 Å)"}, "shortest_distances_of_other_pairs_Å": {"Mg–Sn": 3.66}, "lowest_mixture_of_other_formulas": [{"formula": "Rb2Mg3Te4", "space_group": "Ibam", "share_of_atoms": 0.375, "formation_energy_eV_per_atom": -1.181, "structure_is_by_analogy": true}, {"formula": "Rb2SnTe3", "space_group": "Cmce", "share_of_atoms": 0.375, "formation_energy_eV_per_atom": -0.848, "structure_is_by_analogy": true}, {"formula": "Rb2SnTe5", "space_group": "I4/mcm", "share_of_atoms": 0.167, "formation_energy_eV_per_atom": -0.661, "structure_is_from": "the Materials Project"}, {"formula": "SnTe", "space_group": "Fm-3m", "share_of_atoms": 0.083, "formation_energy_eV_per_atom": -0.283, "structure_is_from": "the Materials Project"}], "energy_above_that_mixture_meV_per_atom": -31}, "structure": {"cell": {"a": 8.836, "c": 7.323}, "sites": [["Rb", "4c", 0, 0.5, 0], ["Mg", "2a", 0, 0, 0], ["Sn", "2b", 0, 0, 0.5], ["Te", "8i", 0.1704, 0.1704, 0.2571]], "relaxed_in": "r²SCAN+rVV10", "before_relaxation": {"source": "a calculated one, made by putting other elements into a structure from the Materials Project or the Crystallography Open Database and relaxing it with the learned potential PET-OMat", "space_group": "I-42m", "cell": {"a": 9.057, "c": 7.455}, "sites": [["Rb", "4c", 0, 0.5, 0], ["Mg", "2a", 0, 0, 0], ["Sn", "2b", 0, 0, 0.5], ["Te", "8i", 0.1672, 0.1672, 0.2566]]}}, "notes_on_the_results": {"notes": ["Through its 4 Te, Mg shares edges with 2 Sn. Through its 4 Te, Sn shares edges with 2 Mg. That count leaves out Rb.", "The relaxed crystal is itself among the listed phases, one from Alexandria.", "No moments survive from a start with parallel spins.", "The band gap is indirect, from a point near k = (0.2, 0.2, 0) to the zone-boundary point k = (1, 0, 0). The least direct gap lies at the zone-boundary point k = (1, 0, 0). Here k is in the reciprocal axes of the conventional cell."], "on_the_method": {"known_error": "On compounds with a large volume per atom in our tests, it missed measured formation enthalpies by 0.06 eV per atom and volumes by 1.7% on average. Its competing phases and elements may have used any of our builds. Put on one zero, their energies agreed within 0.13 meV per atom in nine of ten, but about one magnetic run in fifty ended in another state."}}, "run_times": {"relaxation_and_ground_state": ["The learned potential PET-MAD, first guess at the structure, which DFT may not use (8 atoms): 13 s on 4 vCPUs (Intel Xeon).", "r²SCAN+rVV10 single point, 2 runs (8 atoms): 6 s (3×3×3 k-mesh) and 13 s (32 k-points, spin-polarised) on 4 vCPUs.", "r²SCAN+rVV10 relaxation, 2 runs (8 atoms): 16 s (32 k-points, 6 steps) and 23 s (5×5×5 k-mesh, 4 steps) on 4 vCPUs.", "r²SCAN+rVV10 single point with band energies, 2 runs (8 atoms, 32 k-points): 13 s (bands at 12 k-points) and 22 s (bands at 38 k-points) on 4 vCPUs (Intel Xeon).", "r²SCAN+rVV10+SOC single point with band energies, 2 runs (8 atoms, 3×3×3 k-mesh): 17 s (with a search for the band edges over many further k-points) and 77 s (bands at 8 k-points) on 4 vCPUs (AMD EPYC).", "Together these used 13 vCPU-minutes."]}}